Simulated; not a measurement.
{"material": "amorphous SiO₂/largely crystalline HfO₂ with an oxide layer of 50% Ba and 50% W", "family": "dipole layers between amorphous silica and largely crystalline hafnia", "design": {"dopant": "Ba", "codopant": "W", "share": 50}, "added_cations_1e14_per_cm2": {"Ba": 3.63, "W": 3.63}, "method": "Learned potentials made this structure. NEP89 quenched the two films, and PET-MAD relaxed them, and then, with every mass set to 25 u, melted the middle of the stack at 5000 K, held it at 3200 K for 4.5 ps, cooled it to 1400 K in 9 ps and then to 100 K, and relaxed it. r²SCAN at 500 eV (PAW, Γ point, dipole correction) then relaxed it for up to 12 steps, towards 0.12 eV/Å. Atoms tagged 0 stayed where the potentials put them, and those tagged 2 moved as one body. The undoped stacks' and crystalline oxides' values were calculated beforehand in the DFT code, with the same PAW files. A threshold shift is the vacuum step of a blank, which is the same stack with a layer of HfO₂, less this stack's.", "check_against_measurements": "This method missed its check: for six elements, differences between mean shifts were 0.32 V off, where 0.25 was allowed and predicting no change gives 0.44. That supports a large change's direction, and not its size. The other quantities are unchecked. No measured shift was compared for Ba. No measured shift was compared for W.", "limits": "There is no silicon channel, gate metal or fixed charge, and the layer was put at the interface by hand. The potentials have no explicit long-range electrostatics. PET-MAD's energies favour large dipoles more than r²SCAN's do, so it probably exaggerates differences between layers. The slab's free faces can set its gap. The melt's height is fixed by an assumed volume for each oxide, which the added thickness mostly repeats.", "note": "This is one small glass. Its step scatters from glass to glass by 0.6 to 1.2 V, depending on the layer, so only the mean of many is a prediction. A state's shares are as the DFT code divides it among the atoms, and another division would give other shares.", "zero_of_the_shifts": "The blank only adds HfO₂ to HfO₂, which should shift nothing, yet its vacuum step lies 0.26 ± 0.05 V from that of the stack with no layer, for an unknown cause. So the zero of these shifts is unsure by about that much, and those from the blank were mostly more negative than the measured ones.", "threshold_shift_of_all_cells_V": {"mean": -0.804, "standard_error": 0.086, "cells": 128, "mean_from_the_stack_with_no_layer": -0.54}, "r2SCAN": {"vacuum_step_hafnia_less_silica_eV": -0.096, "slab_gap_eV": 3.527, "highest_filled_state_shares": {"O": 0.94, "Si": 0.0, "Hf": 0.06, "W": 0.0, "Ba": 0.0}, "lowest_empty_state_shares": {"O": 0.39, "Si": 0.01, "Hf": 0.03, "W": 0.56, "Ba": 0.01}, "threshold_shift_V": -0.358, "largest_force_left_eV_per_angstrom": 0.111, "dopants": {"Ba": {"effective_coordination_number": 5.47, "oxygen_bond_angstrom": 2.685, "share_of_its_oxygens_on_Si": 0.16, "share_of_its_oxygens_on_Hf": 0.32}, "W": {"effective_coordination_number": 4.22, "oxygen_bond_angstrom": 1.814, "share_of_its_oxygens_on_Si": 0.06, "share_of_its_oxygens_on_Hf": 0.39}}, "Si_O_Si_bridges": 48, "oxygens_on_one_Si": 1, "O_O_bonds": 0}, "structure_from_the_learned_potentials": {"cell_angstrom": [10.5, 10.5, 31.0], "elements": "O O Si Si Si O O O Si O O Si O O Si O Si O Si Si O O O O O Si O Si O O O O Si O Si Si O O Si O O O O Si O O O O O O Si O O Si O O O O O O Si O Si O Si Si O O O Si Si O O O O O O O Hf O O Hf O Hf O Hf Hf O Hf O Hf Hf O O Hf O O O Hf O O O O O O Hf O O Hf O O Hf O O Hf O Hf O Hf O Hf Hf Hf O Hf O Hf O O O Hf O O O O O O O O O Hf O O Hf O O O O W O O O O O Ba O O Ba W Ba O W W O O Ba O O", "tags": "111000111001100110111010000111100000001000100111101011110011111010111000221111211121221112211211222122211221112111112111122122111212121122111112111111111111111111111111", "positions_angstrom": [[4.127, 9.213, 10.737], [9.649, 0.925, 10.672], [0.976, 6.332, 11.37], [5.177, 0.056, 7.19], [10.236, 8.836, 7.576], [8.065, 0.122, 8.889], [4.659, 1.591, 18.805], [1.733, 0.145, 10.868], [6.588, 1.159, 12.75], [1.141, 4.42, 7.97], [4.697, 5.555, 6.009], [1.718, 3.244, 12.082], [8.18, 1.546, 12.692], [2.021, 5.082, 5.605], [1.091, 3.98, 6.403], [0.14, 0.193, 12.95], [3.404, 8.446, 11.987], [6.965, 6.523, 7.153], [9.114, 10.083, 9.971], [4.838, 4.898, 9.781], [1.055, 6.251, 9.753], [5.476, 10.496, 8.753], [8.202, 6.807, 9.592], [4.266, 1.364, 6.791], [8.49, 2.088, 7.16], [3.159, 6.142, 6.135], [2.283, 10.496, 5.819], [4.953, 0.068, 10.286], [3.296, 3.82, 12.514], [1.761, 2.742, 10.496], [5.237, 6.309, 10.505], [9.384, 10.019, 6.78], [2.674, 8.983, 6.333], [4.204, 9.258, 6.911], [2.622, 1.268, 6.803], [8.585, 3.684, 6.816], [8.774, 4.814, 7.997], [2.877, 6.382, 7.722], [2.356, 1.341, 9.945], [6.706, 0.15, 6.584], [2.934, 7.616, 5.451], [1.292, 8.655, 7.165], [9.515, 10.425, 15.657], [8.154, 0.487, 7.311], [1.854, 2.555, 6.225], [8.498, 9.033, 11.048], [3.237, 4.807, 9.667], [6.356, 0.326, 14.131], [5.304, 3.693, 10.734], [9.471, 7.399, 7.383], [4.884, 3.739, 12.309], [7.084, 4.106, 6.226], [7.276, 6.993, 12.067], [9.731, 1.377, 12.224], [6.113, 0.366, 11.403], [4.654, 7.647, 12.709], [10.009, 3.853, 5.97], [5.543, 4.683, 8.373], [2.743, 9.591, 13.025], [9.936, 6.859, 11.696], [8.51, 7.405, 11.068], [5.587, 5.13, 12.832], [1.716, 0.292, 12.499], [2.164, 1.002, 8.363], [5.704, 6.546, 12.055], [2.068, 5.464, 8.786], [10.487, 2.803, 12.43], [3.937, 1.323, 10.3], [5.705, 2.51, 12.964], [8.352, 6.4, 8.015], [6.032, 5.204, 6.899], [10.206, 9.215, 9.156], [9.4, 3.301, 23.904], [1.894, 10.162, 23.285], [9.641, 1.595, 21.825], [7.614, 8.988, 21.785], [5.271, 9.317, 20.772], [2.142, 7.051, 19.628], [3.336, 8.562, 23.734], [1.681, 0.658, 16.636], [7.726, 4.433, 21.976], [8.999, 8.381, 19.921], [9.978, 8.645, 25.549], [5.858, 3.74, 22.484], [1.924, 1.567, 25.21], [3.105, 1.525, 23.547], [6.066, 10.335, 18.768], [5.063, 5.689, 22.668], [5.9, 3.235, 18.685], [4.154, 3.344, 23.7], [8.711, 1.382, 23.7], [0.512, 10.445, 21.588], [0.048, 8.46, 21.393], [6.835, 4.718, 24.445], [6.064, 10.481, 22.458], [5.129, 3.885, 20.535], [9.791, 6.995, 23.663], [7.237, 7.708, 25.475], [5.962, 6.582, 24.524], [6.983, 0.886, 20.369], [9.905, 10.136, 23.409], [1.529, 3.517, 23.411], [2.005, 8.613, 25.364], [6.841, 1.95, 22.946], [1.783, 5.143, 18.17], [0.651, 6.888, 25.124], [1.748, 6.777, 23.425], [1.817, 1.652, 21.811], [6.161, 7.411, 21.479], [2.437, 5.1, 21.554], [1.917, 4.992, 25.433], [3.301, 1.426, 20.221], [10.114, 3.364, 20.019], [0.185, 2.71, 15.531], [8.787, 1.686, 19.856], [4.271, 9.454, 18.344], [8.744, 5.205, 23.665], [7.13, 6.08, 15.042], [1.048, 3.502, 21.375], [10.241, 6.33, 19.724], [1.107, 6.806, 21.43], [3.048, 5.138, 23.725], [0.536, 3.35, 25.105], [4.694, 6.776, 20.082], [8.407, 8.505, 24.07], [9.92, 1.385, 25.392], [3.517, 8.535, 19.916], [10.257, 5.138, 21.957], [7.701, 6.715, 20.278], [7.404, 10.298, 24.068], [3.433, 5.178, 19.609], [9.941, 5.176, 25.445], [2.217, 10.217, 20.197], [5.421, 8.353, 23.287], [7.448, 6.828, 23.069], [2.889, 8.127, 21.842], [3.966, 6.728, 24.785], [4.332, 10.486, 23.972], [5.632, 7.168, 17.033], [7.544, 9.039, 18.734], [8.804, 4.959, 20.368], [4.469, 1.35, 21.807], [9.711, 10.355, 20.01], [0.712, 10.235, 24.998], [2.2, 1.768, 12.934], [7.798, 2.314, 15.319], [10.121, 8.197, 18.187], [6.954, 1.54, 17.766], [5.841, 5.625, 16.206], [4.437, 4.513, 18.032], [1.15, 4.895, 12.101], [4.949, 2.083, 15.893], [6.223, 10.02, 16.556], [6.751, 4.309, 17.095], [9.024, 4.336, 14.308], [4.359, 5.247, 15.318], [2.164, 7.416, 11.749], [8.218, 8.259, 16.303], [0.743, 6.676, 17.806], [2.71, 3.489, 16.208], [9.739, 1.569, 18.011], [6.493, 1.264, 15.88], [10.491, 1.172, 16.437], [2.46, 3.21, 19.873], [1.932, 7.59, 16.875], [3.738, 9.147, 15.884], [7.72, 3.512, 19.47], [10.164, 5.995, 16.569]]}, "structure_after_r2SCAN": {"cell_angstrom": [10.5, 10.5, 31.0], "elements": "O O Si Si Si O O O Si O O Si O O Si O Si O Si Si O O O O O Si O Si O O O O Si O Si Si O O Si O O O O Si O O O O O O Si O O Si O O O O O O Si O Si O Si Si O O O Si Si O O O O O O O Hf O O Hf O Hf O Hf Hf O Hf O Hf Hf O O Hf O O O Hf O O O O O O Hf O O Hf O O Hf O O Hf O Hf O Hf O Hf Hf Hf O Hf O Hf O O O Hf O O O O O O O O O Hf O O Hf O O O O W O O O O O Ba O O Ba W Ba O W W O O Ba O O", "tags": "111000111001100110111010000111100000001000100111101011110011111010111000221111211121221112211211222122211221112111112111122122111212121122111112111111111111111111111111", "positions_angstrom": [[4.128, 9.204, 10.728], [9.618, 0.905, 10.704], [0.966, 6.321, 11.355], [5.177, 0.056, 7.19], [10.236, 8.836, 7.576], [8.065, 0.122, 8.889], [4.478, 1.177, 18.779], [1.713, 0.124, 10.867], [6.568, 1.122, 12.76], [1.141, 4.42, 7.97], [4.697, 5.555, 6.009], [1.696, 3.228, 12.066], [8.171, 1.518, 12.754], [2.021, 5.082, 5.605], [1.091, 3.98, 6.403], [0.131, 0.168, 12.968], [3.398, 8.435, 11.974], [6.965, 6.523, 7.153], [9.104, 10.07, 9.977], [4.83, 4.874, 9.783], [1.058, 6.267, 9.736], [5.476, 10.496, 8.753], [8.19, 6.796, 9.587], [4.266, 1.364, 6.791], [8.49, 2.088, 7.16], [3.159, 6.142, 6.135], [2.283, 10.496, 5.819], [4.949, 0.066, 10.286], [3.275, 3.778, 12.465], [1.724, 2.715, 10.482], [5.22, 6.294, 10.491], [9.384, 10.019, 6.78], [2.674, 8.983, 6.333], [4.204, 9.258, 6.911], [2.622, 1.268, 6.803], [8.585, 3.684, 6.816], [8.774, 4.814, 7.997], [2.877, 6.382, 7.722], [2.341, 1.323, 9.951], [6.706, 0.15, 6.584], [2.934, 7.616, 5.451], [1.292, 8.655, 7.165], [9.216, 10.072, 15.581], [8.154, 0.487, 7.311], [1.854, 2.555, 6.225], [8.477, 9.014, 11.037], [3.229, 4.778, 9.651], [6.289, 0.2, 14.063], [5.303, 3.671, 10.736], [9.471, 7.399, 7.383], [4.867, 3.709, 12.314], [7.084, 4.106, 6.226], [7.26, 6.968, 12.058], [9.716, 1.357, 12.254], [6.125, 0.38, 11.373], [4.644, 7.632, 12.7], [10.009, 3.853, 5.97], [5.543, 4.683, 8.373], [2.73, 9.568, 13.01], [9.932, 6.864, 11.676], [8.497, 7.387, 11.066], [5.538, 5.12, 12.818], [1.705, 0.27, 12.501], [2.164, 1.002, 8.363], [5.684, 6.524, 12.04], [2.068, 5.464, 8.786], [10.478, 2.782, 12.446], [3.921, 1.308, 10.309], [5.707, 2.49, 12.982], [8.352, 6.4, 8.015], [6.032, 5.204, 6.899], [10.206, 9.215, 9.156], [9.211, 2.878, 23.858], [1.705, 9.738, 23.239], [9.448, 1.171, 21.776], [7.432, 8.554, 21.733], [5.087, 8.885, 20.719], [1.948, 6.642, 19.565], [3.148, 8.139, 23.687], [1.446, 0.18, 16.48], [7.538, 4.011, 21.935], [8.794, 7.961, 19.903], [9.79, 8.222, 25.502], [5.683, 3.318, 22.465], [1.736, 1.144, 25.164], [2.917, 1.102, 23.501], [5.872, 9.912, 18.754], [4.878, 5.274, 22.62], [5.716, 2.828, 18.678], [3.965, 2.92, 23.654], [8.522, 0.959, 23.653], [0.317, 10.018, 21.545], [-0.144, 8.033, 21.356], [6.646, 4.294, 24.398], [5.88, 10.062, 22.412], [4.93, 3.474, 20.495], [9.602, 6.572, 23.616], [7.048, 7.285, 25.429], [5.773, 6.158, 24.477], [6.786, 0.441, 20.367], [9.716, 9.713, 23.362], [1.34, 3.094, 23.364], [1.817, 8.19, 25.318], [6.645, 1.534, 22.919], [1.59, 4.72, 18.126], [0.462, 6.465, 25.077], [1.559, 6.354, 23.379], [1.622, 1.23, 21.763], [5.958, 6.972, 21.443], [2.241, 4.682, 21.487], [1.728, 4.569, 25.387], [3.101, 1.001, 20.179], [9.921, 2.924, 19.977], [0.021, 2.319, 15.49], [8.59, 1.256, 19.805], [4.058, 9.078, 18.315], [8.556, 4.782, 23.618], [6.918, 5.702, 15.12], [0.853, 3.074, 21.33], [10.071, 5.884, 19.678], [0.918, 6.384, 21.386], [2.859, 4.715, 23.678], [0.348, 2.927, 25.058], [4.495, 6.354, 20.035], [8.218, 8.082, 24.024], [9.732, 0.962, 25.346], [3.323, 8.114, 19.88], [10.061, 4.717, 21.916], [7.516, 6.287, 20.25], [7.215, 9.875, 24.022], [3.232, 4.763, 19.56], [9.752, 4.752, 25.399], [2.021, 9.789, 20.162], [5.232, 7.93, 23.24], [7.256, 6.407, 23.026], [2.699, 7.701, 21.793], [3.778, 6.305, 24.739], [4.144, 10.063, 23.925], [5.218, 6.778, 16.941], [7.344, 8.607, 18.69], [8.617, 4.528, 20.33], [4.267, 0.921, 21.761], [9.509, 9.925, 19.971], [0.524, 9.812, 24.952], [2.183, 1.746, 12.933], [7.709, 2.017, 15.473], [9.923, 7.767, 18.16], [6.834, 1.111, 17.812], [5.605, 5.203, 16.241], [4.247, 4.104, 17.972], [1.145, 4.878, 12.055], [4.875, 1.763, 15.962], [6.049, 9.655, 16.496], [6.624, 4.027, 17.215], [8.865, 4.05, 14.476], [4.267, 4.633, 15.238], [2.161, 7.398, 11.746], [8.014, 7.864, 16.293], [0.542, 6.252, 17.774], [2.542, 3.005, 16.219], [9.629, 1.135, 17.976], [6.398, 0.913, 15.896], [10.272, 0.766, 16.353], [2.268, 2.779, 19.818], [1.722, 7.158, 16.826], [3.514, 8.759, 15.892], [7.52, 3.063, 19.487], [9.956, 5.572, 16.536]]}, "run_times": ["melt and quench of 2 cells with the learned potential PET-MAD, 64 runs (168 atoms): 2,217 to 6,016 s each on 4 vCPUs (AMD EPYC, Intel Xeon).", "r²SCAN relaxation, 128 runs (168 atoms): 144 to 1,282 s each on 16 vCPUs (AMD EPYC, Intel Xeon).", "HSE06 single point, 4 runs (168 atoms): 447 to 1,241 s each on 16 vCPUs (AMD EPYC, Intel Xeon)."]}